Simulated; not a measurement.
{"formula": "Ag2SbS3", "space_group": "Imm2", "property": "electric field gradients and quadrupole couplings", "method": {"name": "r²SCAN+rVV10", "program": "dft", "known_error": "In our tests on 74 crystals, 83 quadrupole couplings of various elements lay typically 10% from the measured ones, and within 25% four times in five, though small ones can be far off."}, "notes": ["The gradients are for atoms at rest. Vzz is the tensor's principal value of largest size. A coupling is the size of eQVzz/h, for the isotope's tabulated quadrupole moment Q (Stone, IAEA, INDC(NDS)-0833, 2021). A site's number counts its element's sites in the structure's order.", "Spin–orbit coupling is left out, which can move the gradients at and beside Sb. In our tests it moved some heavy elements' by next to nothing, and Bi's in Bi₂Se₃ by over half."], "caution": "Some of these results are doubtful; see the notes after them.", "structure": {"cell": {"a": 4.773, "b": 12.04, "c": 4.78}, "sites": [["Ag", "4d", 0, 0.3287, 0], ["Sb", "2a", 0, 0, 0.0155], ["S", "2b", 0, 0.5, 0.338], ["S", "4d", 0, 0.1579, 0.3245]], "relaxed_in": "r²SCAN+rVV10", "starting_structure": "a calculated one from the Alexandria database"}, "values": {"sites": {"Ag": {"Vzz_1e21_V_per_m2": -4.5, "asymmetry": 0.86}, "Sb": {"Vzz_1e21_V_per_m2": 11.3, "asymmetry": 0.97, "Vzz_axis": "along a", "isotope": "121Sb", "quadrupole_coupling_size_MHz": 148, "highest_NQR_line_MHz": 39.4}, "S1": {"Vzz_1e21_V_per_m2": 18.0, "asymmetry": 0.34, "isotope": "33S", "quadrupole_coupling_size_MHz": 30.2, "highest_NQR_line_MHz": 15.4}, "S2": {"Vzz_1e21_V_per_m2": 12.1, "asymmetry": 0.29, "isotope": "33S", "quadrupole_coupling_size_MHz": 20.2, "highest_NQR_line_MHz": 10.3}}}, "ground_state": {"method": "r²SCAN+rVV10", "program": "dft", "energy_above_hull_meV_per_atom": 61, "magnetic_order": "none"}, "notes_on_the_results": {"notes": ["By Löwdin's projections, Sb's p orbital along the axis of Vzz holds 0.79 electrons, and the two across it 0.84 each on average. These counts move charge from anions to cations, so they compare only between sites with like neighbours, and to about 0.03 electron. In our tests an imbalance of under 0.2 electron followed the gradient poorly.", "At Ag, S1 and S2, a coarser mesh of k-points may change the gradient by up to a quarter, or by 0.04 × 10²¹ V/m² where it is small.", "Where the asymmetry is near 1, Vzz's sign and axis say little."]}, "run_times": {"this_property": ["r²SCAN+rVV10 single point with electric field gradients, 2 runs (6 atoms): 16 s (1,600 k-points) and 20 s (3,087 k-points) on 16 vCPUs (AMD EPYC).", "r²SCAN+rVV10 single point (6 atoms, 768 k-points): 49 s on 4 vCPUs (AMD EPYC).", "Together these used 13 vCPU-minutes."]}}